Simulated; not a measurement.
{"formula": "Pb5Zr4TiO15", "space_group": "Cm", "property": "point defect", "of": {"defect": "Ni on Zr's site", "site": ["Zr", "2a", 0.4425, 0, 0.704]}, "method": {"name": "r²SCAN supercell at one k-point, searched from several starting structures in PBEsol, corrected for its size, and set against HSE06's band edges", "program": "VASP 6.6.1, with our DFT code for the band edges and the permittivity, and pydefect 0.10.1 for the correction", "known_error": "Twenty-nine levels of Ti to Cu, nearly all in tetrahedral semiconductors, were 0.2 eV from measured ones on average, but both in gaps of over 3.5 eV were 0.8 too high; formation energies were 0.5 eV off for Schottky and Frenkel pairs, nearly all in halides, and a like calculation of neutral oxygen vacancies was 0.8 eV off."}, "notes": ["Charges from 0 to −4 were calculated, in a supercell of 125 atoms whose images lie 9.3 Å apart. There, at one mean-value k-point, away from Γ, VASP relaxed 28 defect structures with PBEsol, and then, with r²SCAN, the best at each charge that the defect held. A relaxation stops, often at its first step in the second functional, once it is predicted to gain under 4 meV more in the first or 8 meV in the second, and that gain is counted. One that runs out of steps may have up to 50 meV left. The size correction (after Kumagai and Oba) uses a static permittivity of 22 to 62 by axis. Of two sites it is on the one that is lowest at a charge of −2, by 0.28 eV in PBEsol. Its other charges were started only there, and on another site its levels may differ. Of the four sites that Zr has, only three were calculated.", "The band edges are HSE06's, by our DFT code, 4.0 eV apart. Aligned by the mean electrostatic potential, HSE06's valence-band top lies 0.44 eV below r²SCAN's, and its conduction-band bottom 0.24 eV above r²SCAN's, whose gap is 3.31 eV with the supercell's settings. These values leave out spin–orbit coupling, which narrows the ground state's gap by 0.20 eV. Unless it is said below, a deep level stays put while those edges move, so its depth changes by that edge's shift.", "Only the nearest neighbours are listed, so longer bonds may be left out.", "The remaining notes are on the crystal's structure and ground state.", "In a wide-gap oxide of Ti, V, Nb, Ta, Mo or W, the gap in r²SCAN is typically 0 to 15% below the measured edge of absorption, by our tests.", "With spin–orbit coupling a gap in r²SCAN is usually too narrow, so it needn't be nearer the real one than the gap without."], "caution": "Some of these results are doubtful; see the notes after them.", "structure": {"cell": {"a": 5.959, "b": 5.865, "c": 20.567, "beta": 90.74}, "sites": [["Pb", "2a", 0, 0, 0], ["Pb", "2a", 0.0004, 0, 0.204], ["Pb", "2a", -0.0019, 0, 0.7963], ["Pb", "2a", -0.0017, 0, 0.408], ["Pb", "2a", 0.9945, 0, 0.5936], ["Zr", "2a", 0.4425, 0, 0.704], ["Zr", "2a", 0.4457, 0, 0.315], ["Zr", "2a", 0.4443, 0, 0.9077], ["Zr", "2a", 0.4455, 0, 0.1115], ["Ti", "2a", 0.468, 0, 0.5099], ["O", "2a", 0.3956, 0, 0.6049], ["O", "2a", 0.4003, 0, 0.0126], ["O", "2a", 0.4, 0, 0.421], ["O", "2a", 0.3993, 0, 0.8088], ["O", "2a", 0.402, 0, 0.2165], ["O", "4b", 0.1554, 0.2525, 0.5147], ["O", "4b", 0.1613, 0.2368, 0.7122], ["O", "4b", 0.1637, 0.2364, 0.1196], ["O", "4b", 0.1655, 0.2375, 0.3231], ["O", "4b", 0.1624, 0.2363, 0.9157]], "relaxed_in": "r²SCAN", "starting_structure": "a calculated one from the Materials Project"}, "values": {"stable_charges": null, "transition_levels": null, "formation_energy_with_fermi_level_at_valence_band_top_eV": null, "formation_energy_with_fermi_level_in_mid_gap_eV": null}, "ground_state": {"method": "r²SCAN", "program": "our DFT code", "energy_above_hull_meV_per_atom": 34, "magnetic_order": "none"}, "notes_on_the_results": {"notes": ["The defect's levels aren't settled, since at a charge of −4 a run didn't finish or didn't settle.", "The study goes on without counting those runs of the defect, so none of the numbers below is settled. As the Fermi level rises through the gap, the defect's charge goes from 0 to −1, then −2, then −4. (0/−1) lies 0.93 eV above the valence-band top and 3.07 eV below the conduction-band bottom. (−1/−2) lies 1.01 eV above the valence-band top and 2.98 eV below the conduction-band bottom. (−2/−4) lies 3.45 eV above the valence-band top and 0.54 eV below the conduction-band bottom. It takes more than one electron at once (negative U), and there the charge −3 lies 0.43 eV higher.", "At a charge of −2, with two unpaired electrons and 83% of the atoms' spin on one Ni, it has 6 O at 2.06 to 2.17 Å, where Zr had 6 O at 2.03 to 2.19 Å. At a charge of −1, with one unpaired electron and 74% of the atoms' spin on one Ni, it has 6 O at 1.91 to 2.15 Å, where Zr had 6 O at 2.03 to 2.19 Å. At a charge of 0, it has 6 O at 1.88 to 1.96 Å, where Zr had 6 O at 2.03 to 2.19 Å. At a charge of −4, it has 2 O at 1.85 Å, where Zr had 6 O at 2.03 to 2.19 Å (of which 4 O are now 2.26 to 3.34 Å away), and lies 1.2 Å off the site, and 3 Pb atoms have moved 0.6 to 0.8 Å towards the defect's site.", "Formation energy, not settled: −0.16 eV with the Fermi level in mid-gap (1.89 eV at the valence-band top and −5.24 eV at the conduction-band bottom), under the conditions of growth that favour the defect most, with chemical potentials, counted from the elements at 0 K, of −1.23 eV for Ni and −9.03 eV for Zr, in equilibrium with O₂ gas at 1000 K and 1 bar, solid ZrO₂ from the Materials Project and solid NiO from the Materials Project. Where the energy is below zero, the defect would form until it had moved the Fermi level. These energies put the crystal 34 meV per atom above its competing phases of other formulas, so it is taken as level with them, which narrows the chemical potentials' range or fixes them.", "At a charge of −1 the defect can capture an electron from the conduction-band bottom, which frees 2.98 eV. Its luminescence isn't settled, since its levels aren't, so these numbers are only for information. The atoms then move, by 4.8 amu^½ Å in mass-weighted distance, and give 1.14 eV to phonons, so the emission peaks at 1.84 eV. Of that relaxation, 0.20 eV is the correction for the cell's size, mostly for the ions' polarisation beyond it. The motion and its forces are only those within the cell. By the forces that set off that motion, the phonons' mean energy is 63 meV, and so the Huang–Rhys factor is 18. That makes the band 0.63 eV wide at half its height in the cold, and 0.69 eV at 300 K. The two states' parabolas cross 0.74 eV up, which is the classical barrier to capture without light. Any error in HSE06's gap passes into these energies.", "At a charge of −4 at least one starting structure didn't settle, or rearranged the whole cell, and is left out. It didn't settle on every site, so a lower one may have been missed. Where Ni has a partly filled d or f shell, its levels are less sure, since r²SCAN misplaces such a shell. No run was made at a positive charge, since the search stops where PBEsol shows no level of the defect's own for more holes, so such a state isn't ruled out."]}, "run_times": {"this_property": ["Our DFT code, r²SCAN single point (25 atoms, 32 k-points): 38 s on 4 vCPUs (Intel Xeon Platinum 8259CL).", "Our DFT code, HSE06 single point with band energies (25 atoms, 25 k-points, bands at 4 k-points): 3.2 min on 16 vCPUs (AMD EPYC).", "Our DFT code, r²SCAN single point with band energies (25 atoms, 50 k-points, bands at 4 k-points): 32 s on 4 vCPUs (Intel Xeon 6975P-C).", "Our DFT code, r²SCAN DFPT Γ-point phonons, permittivity and Born charges with their ground state (25 atoms, 32 k-points, further k-points of its own for the field's response): 6.8 min on 4 vCPUs (Intel Xeon 6975P-C).", "pydefect, finite-size charge corrections, 28 runs: 2 to 4 s each on 4 vCPUs, summing to 86 s.", "Its runs, timed or not, include those on the perfect crystal, and any on an element, but not those behind its hull of competing phases."]}}